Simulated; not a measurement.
{"formula": "SnGe", "space_group": "P6_3mc", "property": "plasma frequency and Fermi velocity", "method": {"name": "r²SCAN", "program": "The DFT code and BoltzTraP2 26.3.1", "known_error": "In our tests on 28 metals, its plasma frequencies missed the measured ones by 13% in the median and were mostly too high, most of all in the magnets Fe and FeSn, at 1.7 and 2.6 times the measured."}, "notes": ["The remaining notes are on the crystal's structure and ground state.", "r²SCAN puts grey tin, the reference for Sn, about 0.1 eV per atom too far below white tin, the metal (against the real difference in Mehl et al., arXiv:2010.07168). So a metal's formation energy can be about 0.1 eV too high for each Sn atom, as our fit to measured intermetallics also finds, with a wide scatter. That changes its energy above the hull only where elemental Sn is a competing phase."], "caution": "Some of these results are doubtful; see the notes after them.", "values": {"plasma_frequency_eV": null, "rms_fermi_velocity_1e5_m_per_s": null, "resistivity_times_mean_free_path_1e-16_ohm_m2": null}, "structure": {"cell": {"a": 4.318, "c": 7.121}, "sites": [["Sn", "2b", "1/3", "2/3", 0], ["Ge", "2b", "1/3", "2/3", 0.3742]], "relaxed_in": "r²SCAN", "starting_structure": "a calculated one from the Alexandria database"}, "ground_state": {"method": "r²SCAN", "program": "dft", "energy_above_hull_meV_per_atom": 46, "magnetic_order": "none"}, "notes_on_the_results": {"notes": ["BoltzTraP2 interpolated the bands from 6289 irreducible k-points. The sums over the Fermi surface are at 300 K, without spin–orbit coupling. The plasma frequency is Drude's, unscreened. All electrons are taken to have one mean free path λ, which isn't calculated. Correlations that make electrons heavier are left out. The figures below failed a check, so they are only a guide, and aren't given as values.", "The plasma frequency is 0.40 eV in the ab plane and 0.20 along c, with a root mean square of 0.34. The root-mean-square velocity is 3.45 × 10⁵ m/s. On their own k-mesh, these sums have 0.011 states per eV and atom at the Fermi level.", "The resistivity times λ is 1400 × 10⁻¹⁶ Ω m² in the ab plane and 3400 along c, with a harmonic mean of 1700. A product of over 999 isn't given as a value, since it is only rough, and the k-mesh's noise can make it far too low.", "With under 0.02 states per eV and atom at the Fermi level the sums are unsure, since the k-meshes may miss or misjudge such small pockets of carriers.", "A plasma frequency under 0.2 eV may be mostly the k-mesh's noise.", "The remaining notes are on the crystal's structure and ground state.", "Another structure of this formula, one built by analogy with a form of GeSi, in space group F-43m, lies 16 meV per atom below the crystal.", "The ground state's bands, in r²SCAN, touch or overlap only slightly, and that functional can close a real gap."]}, "run_times": {"this_property": ["r²SCAN single point with band energies, 8 runs (4 atoms, 486 k-points): from 13 s (bands at 64 k-points) to 22 s (bands at 336 k-points) on 4 vCPUs (AMD EPYC), summing to 2.5 min.", "r²SCAN single point with band energies, 4 runs (4 atoms, 486 k-points): from 17 s (bands at 910 k-points) to 44 s (bands at 3,145 k-points) on 16 vCPUs (AMD EPYC), summing to 2.0 min.", "BoltzTraP2, band interpolation and Boltzmann transport, 5 runs (4 atoms, 5 bands): from 6 s (64 irreducible k-points) to 66 s (2,366 irreducible k-points) on 4 vCPUs (AMD EPYC), summing to 1.7 min.", "BoltzTraP2, band interpolation and Boltzmann transport (4 atoms, 5 bands, 6,289 irreducible k-points): 4.0 min on 32 vCPUs (Intel Xeon).", "Together these used 3.0 vCPU-hours."]}}